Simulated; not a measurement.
{"formula": "Rh3Pt4Zn2", "space_group": "C2/m", "property": "Bader charges", "method": {"name": "r²SCAN, with Bader's analysis of the density", "program": "our DFT code", "known_error": "In our tests on over 100 crystals, our DFT code's and VASP's mean charges of an element differed by 0.01 e in the median, and by about 0.3 e at most, in perchlorates, where our DFT code's match a calculation with all the electrons."}, "notes": ["A Bader charge is not an oxidation state: in a salt it's usually smaller, and in an alloy it also counts how the atoms share the space.", "Our own script averages the atoms' charges, and gives any maximum of the density on a bond between two like atoms of a non-metal or metalloid to those atoms.", "Electrons between the atoms, as in an electride, count as an atom's unless the density has a maximum there.", "The values leave out spin–orbit coupling."], "caution": "The crystal's structure or ground state is in some doubt; see the notes after the results.", "structure": {"cell": {"a": 8.579, "b": 3.864, "c": 8.19, "beta": 108.04}, "sites": [["Rh", "2a", 0, 0, 0], ["Rh", "4i", 0.3353, 0, 0.451], ["Pt", "4i", 0.0003, 0, 0.3306], ["Pt", "4i", 0.3336, 0, 0.1105], ["Zn", "4i", 0.3318, 0, 0.7769]], "relaxed_in": "r²SCAN", "starting_structure": "a calculated one from the Alexandria database"}, "values": {"mean_charges_e": {"Rh": 0.04, "Pt": -0.37, "Zn": 0.68}, "mean_basin_volumes_Å3": {"Rh": 14.3, "Pt": 16.6, "Zn": 10.0}}, "ground_state": {"method": "r²SCAN", "program": "our DFT code", "energy_above_hull_meV_per_atom": 50, "magnetic_order": "ferromagnetic", "kind_of_order_is_decided_in_this_method": false}, "notes_on_the_results": {"notes": ["The remaining notes are on the crystal's structure and ground state.", "The magnetic order is undecided, since the lowest states are too close to rank with confidence. DFT often gives a metal weak moments that the real one lacks, so this one's may not be real.", "The moments vanish in a run with spin–orbit coupling, so the magnetic order that is given may exist only without it."]}, "run_times": {"this_property": ["Our DFT code, r²SCAN single point with Bader charges (9 atoms, 675 k-points, spin-polarised): 54 s on 16 vCPUs (AMD EPYC)."]}}